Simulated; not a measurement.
{"series": "B in place of the Si on the dangling bonds in a stack of SiO₂ on strained Si₀.₅Ge₀.₅(001)", "what_changes": "the site", "about": "These values are gathered from the members' own records, and the series may have further members that aren't given here. A pair of members is compared in the methods that have both. The methods disagree on it if two put it in opposite orders, each by more than any stated margin, and it's otherwise too close to tell if one is within that margin. Signs are counted likewise. A percentage is null where the mean size is within the margin. Agreement between methods doesn't show that they're right.", "quantities": [{"quantity": "the energy that passivation takes up, in eV, with atoms exchanged with their elements and the Fermi level at mid-gap in Si₀.₅Ge₀.₅", "methods_and_checks": ["Plane-wave PAW DFT, with waves that fade out about a cutoff of 510 eV and end at 561, the one k-point (¼, ¼, ¼) and 0.01 eV of Gaussian smearing. The meta-GGA r²SCAN and the screened hybrid HSE06 each relaxed all the atoms, at a fixed lattice. The learned potential PET-MAD proposed the forms. Each defect is in its lowest held charge, and a group such as OH is whole unless a note says otherwise. A layer's band edges are calculated apart, in the same functional on a k-mesh, and lined up by the potential at its inner atoms. They are the bulk material's, and lack a thin layer's confinement, though a monolayer's are those of the lone sheet. A crystal's have r²SCAN's shift from spin–orbit coupling, which nothing else has, and a glass's lie in the tails of its bands. Against 10 measured activation energies of H₂'s reaction with dangling bonds and of the H's loss, with zero-point terms, HSE06 was 0.35 eV off on average (16% of their size). That missed our marks, but beat predicting no change between like cases. The others' mean misses were: HISS 0.36 eV (17%), r²SCAN 0.39 eV (18%). At the Si and Ge of a channel, its barriers counted from H₂ in the gas were on average 0.33 eV too low (21%), and its energies to free an H atom 0.48 eV too high (18%). Some of the measured barriers count from H₂ dissolved in the oxide, which could move that first error by 0.1 eV (6%) either way. Those are all in Si, SiGe, SiC or SiO₂, and no other material's, passivant's or step's energy was checked. r²SCAN's anharmonic X–H stretches were on average 2.6% from 12 measured ones, some of them on free surfaces. That failed our check, as it did no better between like cases than predicting no change. Against 10 measured levels of dangling bonds at Si and SiC under SiO₂, HSE06 was 0.58 eV off on average (28% of the gap). That failed our check, as it did no better between like cases than predicting no change. On Si its +1/0 levels were on average 0.31 eV too low (28%), and its 0/−1 levels 0.13 eV too high (12%). On SiC those of a C adatom over a second-layer C, which may not be the measured centre, were 2.01 eV too high (62%). Against 46 measured levels of main-group defects in bulk crystals, placed in the middle of such stacks' channels, HSE06 gave a value for 43, and was 0.13 eV off on average (7% of the gap). That missed our marks, but beat predicting no change between like cases. Against 24 measured levels of transition metals placed likewise, HSE06 was 0.18 eV off on average (13% of the gap). That passed our check. Against 9 measured levels in insulators, which are less surely assigned, HSE06 gave a value for 7, and was 0.54 eV off on average (8% of the insulator's calculated gap), mostly too low. That missed our marks, but beat predicting no change between like cases. Against 36 measured valence offsets at insulators, HSE06 was 0.73 eV off on average (36% of their size), mostly too low. That missed our marks, but beat predicting no change between like cases. HSE06's isotropic hyperfine couplings were a median of 22% from 9 measured ones. That missed our marks, but beat predicting no change between like cases. For SiO₂ on strained Si₀.₅Ge₀.₅(001), the HSE06 barrier for electrons from Si₀.₅Ge₀.₅ into amorphous SiO₂, as a mean over its interfaces, is 0.70 eV (23%) under one laboratory's measurement. On SiO₂ on strained Si₀.₅Ge₀.₅(001): The disorder of so small a cell leaves a built-in field of about 0.5 V/nm in the film, in HSE06, which shifts its levels with depth."], "members": [{"member": "a dangling bond on Si, backed by one Ge, one O and one Si, at H111, 0.7 Å into the Si₀.₅Ge₀.₅ from interface 2, strained Si₀.₅Ge₀.₅(001) under SiO₂", "HSE06": -0.53, "HISS": -0.44, "r²SCAN": -0.47}, {"member": "a dangling bond on Si, backed by three O, at H113, 3.2 Å into the amorphous SiO₂ from interface 2, strained Si₀.₅Ge₀.₅(001) under SiO₂", "HSE06": -1.14, "HISS": -1.0, "r²SCAN": -0.96}, {"member": "a dangling bond on Si, backed by two Si and one Ge (a centre of the Pb family), at H106, 0.9 Å into the Si₀.₅Ge₀.₅ from interface 1, strained Si₀.₅Ge₀.₅(001) under SiO₂", "note": "At mid-gap HSE06 has the charge −1 when bare, and 0 with the passivant.", "HSE06": 0.06, "HISS": 0.08, "r²SCAN": 0.09}, {"member": "a dangling bond on Si, backed by two Si and one Ge, at H110, 0.8 Å into the Si₀.₅Ge₀.₅ from interface 2, strained Si₀.₅Ge₀.₅(001) under SiO₂", "HSE06": 0.74, "HISS": 0.86, "r²SCAN": 0.66}], "agreement": {"margin": 0.05, "all methods": {"on_each_member's_sign": {"agree": 4, "disagree": 0}, "on_each_pair's_order": {"agree": 6, "disagree": 0}}, "HISS against HSE06": {"on_each_member's_sign": {"agree": 4, "disagree": 0}, "on_each_pair's_order": {"agree": 6, "disagree": 0}, "mean_difference": 0.0925, "mean_absolute_difference_as_percent_of_the_mean_size": 15.0, "mean_absolute_difference_in_changes_between_members_as_percent_of_their_mean_size": 6.3}, "r²SCAN against HSE06": {"on_each_member's_sign": {"agree": 4, "disagree": 0}, "on_each_pair's_order": {"agree": 6, "disagree": 0}, "mean_difference": 0.0475, "mean_absolute_difference_as_percent_of_the_mean_size": 14.2, "mean_absolute_difference_in_changes_between_members_as_percent_of_their_mean_size": 13.0}}}, {"quantity": "the level 0/−1 with the passivant, in eV over the valence edge of Si₀.₅Ge₀.₅", "methods_and_checks": ["Plane-wave PAW DFT, with waves that fade out about a cutoff of 510 eV and end at 561, the one k-point (¼, ¼, ¼) and 0.01 eV of Gaussian smearing. The meta-GGA r²SCAN and the screened hybrid HSE06 each relaxed all the atoms, at a fixed lattice. The learned potential PET-MAD proposed the forms. Each defect is in its lowest held charge, and a group such as OH is whole unless a note says otherwise. A layer's band edges are calculated apart, in the same functional on a k-mesh, and lined up by the potential at its inner atoms. They are the bulk material's, and lack a thin layer's confinement, though a monolayer's are those of the lone sheet. A crystal's have r²SCAN's shift from spin–orbit coupling, which nothing else has, and a glass's lie in the tails of its bands. Against 10 measured activation energies of H₂'s reaction with dangling bonds and of the H's loss, with zero-point terms, HSE06 was 0.35 eV off on average (16% of their size). That missed our marks, but beat predicting no change between like cases. The others' mean misses were: HISS 0.36 eV (17%), r²SCAN 0.39 eV (18%). At the Si and Ge of a channel, its barriers counted from H₂ in the gas were on average 0.33 eV too low (21%), and its energies to free an H atom 0.48 eV too high (18%). Some of the measured barriers count from H₂ dissolved in the oxide, which could move that first error by 0.1 eV (6%) either way. Those are all in Si, SiGe, SiC or SiO₂, and no other material's, passivant's or step's energy was checked. r²SCAN's anharmonic X–H stretches were on average 2.6% from 12 measured ones, some of them on free surfaces. That failed our check, as it did no better between like cases than predicting no change. Against 10 measured levels of dangling bonds at Si and SiC under SiO₂, HSE06 was 0.58 eV off on average (28% of the gap). That failed our check, as it did no better between like cases than predicting no change. On Si its +1/0 levels were on average 0.31 eV too low (28%), and its 0/−1 levels 0.13 eV too high (12%). On SiC those of a C adatom over a second-layer C, which may not be the measured centre, were 2.01 eV too high (62%). Against 46 measured levels of main-group defects in bulk crystals, placed in the middle of such stacks' channels, HSE06 gave a value for 43, and was 0.13 eV off on average (7% of the gap). That missed our marks, but beat predicting no change between like cases. Against 24 measured levels of transition metals placed likewise, HSE06 was 0.18 eV off on average (13% of the gap). That passed our check. Against 9 measured levels in insulators, which are less surely assigned, HSE06 gave a value for 7, and was 0.54 eV off on average (8% of the insulator's calculated gap), mostly too low. That missed our marks, but beat predicting no change between like cases. Against 36 measured valence offsets at insulators, HSE06 was 0.73 eV off on average (36% of their size), mostly too low. That missed our marks, but beat predicting no change between like cases. HSE06's isotropic hyperfine couplings were a median of 22% from 9 measured ones. That missed our marks, but beat predicting no change between like cases. For SiO₂ on strained Si₀.₅Ge₀.₅(001), the HSE06 barrier for electrons from Si₀.₅Ge₀.₅ into amorphous SiO₂, as a mean over its interfaces, is 0.70 eV (23%) under one laboratory's measurement. On SiO₂ on strained Si₀.₅Ge₀.₅(001): The disorder of so small a cell leaves a built-in field of about 0.5 V/nm in the film, in HSE06, which shifts its levels with depth."], "members": [{"member": "a dangling bond on Si, backed by two Si and one Ge (a centre of the Pb family), at H106, 0.9 Å into the Si₀.₅Ge₀.₅ from interface 1, strained Si₀.₅Ge₀.₅(001) under SiO₂", "HSE06": 0.64, "HISS": 0.85, "TASK": 0.46, "r²SCAN": 0.37}, {"member": "a dangling bond on Si, backed by two Si and one Ge, at H110, 0.8 Å into the Si₀.₅Ge₀.₅ from interface 2, strained Si₀.₅Ge₀.₅(001) under SiO₂", "HSE06": 0.42, "HISS": 0.65, "TASK": 0.29, "r²SCAN": 0.14}], "agreement": {"margin": 0.05, "HISS against HSE06": {"on_each_member's_sign": {"agree": 2, "disagree": 0}, "on_each_pair's_order": {"agree": 1, "disagree": 0}, "mean_difference": 0.22, "mean_absolute_difference_as_percent_of_the_mean_size": 41.5, "mean_absolute_difference_in_changes_between_members_as_percent_of_their_mean_size": 9.1}, "TASK against HSE06": {"on_each_member's_sign": {"agree": 2, "disagree": 0}, "on_each_pair's_order": {"agree": 1, "disagree": 0}, "mean_difference": -0.155, "mean_absolute_difference_as_percent_of_the_mean_size": 29.2, "mean_absolute_difference_in_changes_between_members_as_percent_of_their_mean_size": 22.7}, "r²SCAN against HSE06": {"on_each_member's_sign": {"agree": 2, "disagree": 0}, "on_each_pair's_order": {"agree": 1, "disagree": 0}, "mean_difference": -0.275, "mean_absolute_difference_as_percent_of_the_mean_size": 51.9, "mean_absolute_difference_in_changes_between_members_as_percent_of_their_mean_size": 4.5}}}]}